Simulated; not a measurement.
{"material": "SrSnO₃/SrTiO₃ on GdScO₃(001)", "family": "junctions of perovskite oxides", "design": {"substrate": "GdScO3", "face": "001", "first": "SrSnO3", "second": "SrTiO3"}, "junction": "SrSnO₃/SrTiO₃ on GdScO₃(001)", "structure": "perovskite", "substrate": "GdScO₃", "face": "(001)", "method": {"program": "dft", "version": "0.2.0 for most permittivities and relaxations of superlattices", "settings": "PAW at 520 eV. Each layer is relaxed in r²SCAN as a strained bulk crystal. Its band edges are those of a dielectric-dependent hybrid, which is PBE0 with its share of exact exchange set once to the inverse of the layer's electronic permittivity in r²SCAN. r²SCAN adds the shifts from a finer k-mesh and from spin–orbit coupling. The potentials at the atoms of an r²SCAN superlattice line up the two layers, whose middles are held while the interfaces relax, and the barriers are the mean of its two interfaces'."}, "check_against_measurements": {"summary": "The barrier for holes was compared with five measured junctions (Schafranek et al., 2011; Treske et al., 2015; Baniecki et al., 2017; Kim et al., 2019; Hoffmann et al., 2026), which are too few for a verdict. Two of the five are photoemission values that their authors think 0.3 and 0.4 eV too small, and two more junctions were left out since laboratories disagree. Its mean error was 0.58 eV in a value, more than the measured values' mean size of 0.34 eV, and 0.43 eV in a change between two junctions, which beats predicting no change (0.73 eV) only through one of the five. Two barriers calculated as 1.1 eV were measured as 0.16 and 0.30 eV, and one calculated as −0.54 eV as 0.15 eV. HSE06, which hadn't been chosen beforehand, did better on the same five, with 0.37 eV in a value and 0.16 eV in a change. The barrier for electrons did worse than predicting no change, with a mean error of 1.2 eV on six junctions, whose values were derived from valence offsets and gaps, or from tunnelling fits that their authors call underestimates (Kim et al., 2017 and 2019; Cho et al., 2021). Alloys and the gaps are unchecked.", "properties": {"barrier for holes": {"bar": "missed, with too few cases, an error in a change of 0.43 eV, against a bar of 0.35 and 0.73 for predicting no change, and an error in a value of 0.58 eV, against a bar of 0.17", "least_change_taken_as_resolved": "0.75 eV"}}, "failed": {"barrier for electrons": "an error in a change of 0.83 eV, against a bar of 0.13 and 0.27 for predicting no change"}}, "warnings": "An alloy is one small ordered cell, the interfaces are undoped, and the atoms don't vibrate. Whether a layer could be grown, or would relax its strain, separate or take another structure, is untested. Each bulk layer keeps a centre of inversion, so a ferroelectric is calculated unpolarised. The superlattice's free planes can polarise. In five junctions with a titanate, barring their moves in the plane changed the r²SCAN line-up by up to 0.05 eV. Relaxed in the DFT code's r²SCAN, eleven alloys' lattice constants lay from 0.1% below to 0.8% above the interpolated ones, so an alloy's strains can be out by that much. Two B cations in equal amounts are in rock-salt order, whose gap may be far from a random alloy's. The layers share an AO plane at one interface and a BO₂ plane at the other, and the barriers are the mean of the two. Those planes leave no charge even where the cations' valences differ, so any electron gas is left out.", "definitions": "The barrier for electrons is the second layer's conduction edge less the first's, and that for holes is the first's valence edge less the second's. Of the four methods, the last is the result, and the only one that the check against measurements speaks of. The substrate only sets the lattice in the plane. Strain is positive under tension, against a lattice that in an alloy is interpolated linearly between calculated ones.", "barriers_from_the_first_layer_into_the_second_eV": {"r²SCAN": {"electrons": -0.079, "holes": -0.448}, "HSE06": {"electrons": 0.184, "holes": -0.568}, "dielectric-dependent hybrid": {"electrons": -0.058, "holes": -1.027}, "that hybrid with spin–orbit coupling": {"electrons": -0.066, "holes": -1.03}}, "calculated_alignment": "between straddling and staggered, as one barrier is under 0.1 eV", "layers": [{"material": "SrSnO₃", "is_an_ordered_model_of_an_alloy": false, "strains_along_the_cell_vectors_in_the_plane_percent": [-2.13, -2.13], "principal_strains_in_the_plane_percent": [-2.13, -2.13], "strain_along_the_growth_percent": 2.54, "mean_bonds_A": {"Sn–O": 2.045}, "mean_B_O_B_angles_degrees": {"in the plane": 154.7, "across the plane": 176.9}, "electronic_permittivity_r2scan": 3.93, "share_of_exact_exchange": 0.254, "orbitals_of_the_edges_r2scan": {"valence": {"O 2p": 0.987, "Sr 4p": 0.009}, "conduction": {"O 2s": 0.254, "O 2p": 0.148, "Sn 5s": 0.511, "Sr 4s": 0.007, "Sr 5s": 0.08}}, "gap_eV": {"r²SCAN": 2.791, "HSE06": 3.727, "dielectric-dependent hybrid": 4.494, "that hybrid with spin–orbit coupling": 4.499}, "structure_before_relaxing_A": {"symbols": ["O", "O", "O", "O", "O", "O", "O", "O", "O", "O", "O", "O", "Sn", "Sn", "Sn", "Sn", "Sr", "Sr", "Sr", "Sr"], "cell": [[5.601, 0.0, 0.0], [0.0, 5.601, 0.0], [0.0, 0.0, 8.199325]], "positions": [[1.260225, 1.540275, -0.204972], [4.060725, 1.260225, 0.204972], [1.540275, 4.340775, -0.204972], [4.340775, 4.060725, 0.204972], [0.280066, 0.0, 2.049831], [2.520434, 2.8005, 2.049831], [1.540275, 1.260225, 4.304634], [4.340775, 1.540275, 3.894691], [1.260225, 4.060725, 4.304634], [4.060725, 4.340775, 3.894691], [-0.280066, 0.0, 6.149494], [3.080566, 2.8005, 6.149494], [0.0, 0.0, 0.0], [2.8005, 2.8005, 0.0], [0.0, 0.0, 4.099663], [2.8005, 2.8005, 4.099663], [2.8005, 0.0, 2.049831], [0.0, 2.8005, 2.049831], [2.8005, 0.0, 6.149494], [0.0, 2.8005, 6.149494]]}, "structure_after_relaxing_A": {"symbols": ["O", "O", "O", "O", "O", "O", "O", "O", "O", "O", "O", "O", "Sn", "Sn", "Sn", "Sn", "Sr", "Sr", "Sr", "Sr"], "cell": [[5.601, 0.0, 0.0], [0.0, 5.601, 0.0], [0.0, -0.017054, 8.299272]], "positions": [[1.086829, 1.696645, 8.265345], [3.887329, 1.086801, 0.033927], [1.713671, 4.497145, 8.265345], [4.514171, 3.887301, 0.033927], [0.055596, -0.004263, 2.074818], [2.744904, 2.796237, 2.074818], [1.713671, 1.078274, 4.183563], [4.514171, 1.705172, 4.115709], [1.086829, 3.878774, 4.183563], [3.887329, 4.505672, 4.115709], [5.545404, -0.01279, 6.224454], [2.856096, 2.78771, 6.224454], [0.0, 0.0, -0.0], [2.8005, 2.8005, 0.0], [-0.0, -0.008527, 4.149636], [2.8005, 2.791973, 4.149636], [2.789943, -0.004263, 2.074818], [0.010557, 2.796237, 2.074818], [2.811057, -0.01279, 6.224454], [-0.010557, 2.78771, 6.224454]]}}, {"material": "SrTiO₃", "is_an_ordered_model_of_an_alloy": false, "strains_along_the_cell_vectors_in_the_plane_percent": [1.39, 1.39], "principal_strains_in_the_plane_percent": [1.39, 1.39], "strain_along_the_growth_percent": -0.91, "mean_bonds_A": {"Ti–O": 1.968}, "mean_B_O_B_angles_degrees": {"in the plane": 174.4, "across the plane": 171.8}, "electronic_permittivity_r2scan": 5.68, "share_of_exact_exchange": 0.176, "orbitals_of_the_edges_r2scan": {"valence": {"O 2p": 0.998}, "conduction": {"O 2p": 0.007, "Ti 3d": 0.993}}, "gap_eV": {"r²SCAN": 2.263, "HSE06": 3.343, "dielectric-dependent hybrid": 3.409, "that hybrid with spin–orbit coupling": 3.403}, "structure_before_relaxing_A": {"symbols": ["O", "O", "O", "O", "O", "O", "O", "O", "O", "O", "O", "O", "Ti", "Ti", "Ti", "Ti", "Sr", "Sr", "Sr", "Sr"], "cell": [[5.601, 0.0, 0.0], [0.0, 5.601, 0.0], [0.0, 0.0, 7.747384]], "positions": [[1.260225, 1.540275, -0.193687], [4.060725, 1.260225, 0.193687], [1.540275, 4.340775, -0.193687], [4.340775, 4.060725, 0.193687], [0.280046, 0.0, 1.936846], [2.520454, 2.8005, 1.936846], [1.260225, 1.540275, 4.06738], [4.060725, 1.260225, 3.680005], [1.540275, 4.340775, 4.06738], [4.340775, 4.060725, 3.680005], [-0.280046, 0.0, 5.810538], [3.080546, 2.8005, 5.810538], [0.0, 0.0, 0.0], [2.8005, 2.8005, 0.0], [0.0, 0.0, 3.873692], [2.8005, 2.8005, 3.873692], [2.8005, 0.0, 1.936846], [0.0, 2.8005, 1.936846], [2.8005, 0.0, 5.810538], [0.0, 2.8005, 5.810538]]}, "structure_after_relaxing_A": {"symbols": ["O", "O", "O", "O", "O", "O", "O", "O", "O", "O", "O", "O", "Ti", "Ti", "Ti", "Ti", "Sr", "Sr", "Sr", "Sr"], "cell": [[5.601, 0.0, 0.0], [0.0, 5.601, 0.0], [0.0, 0.0, 7.740804]], "positions": [[1.400011, 1.400505, 7.644695], [4.200511, 1.399995, 0.096109], [1.400489, 4.201005, 7.644695], [4.200989, 4.200495, 0.096109], [0.139465, 1.2e-05, 1.935201], [2.661035, 2.800512, 1.935201], [1.400011, 1.400505, 3.966511], [4.200511, 1.399995, 3.774293], [1.400489, 4.201005, 3.966511], [4.200989, 4.200495, 3.774293], [5.461535, -1.2e-05, 5.805603], [2.939965, 2.800488, 5.805603], [0.0, 0.0, 0.0], [2.8005, 2.8005, 0.0], [0.0, 0.0, 3.870402], [2.8005, 2.8005, 3.870402], [2.79853, -3.5e-05, 1.935201], [0.00197, 2.800465, 1.935201], [2.80247, 3.5e-05, 5.805603], [-0.00197, 2.800535, 5.805603]]}}], "superlattice": {"thicknesses_A": {"SrSnO₃": 22.8, "SrTiO₃": 25.2}, "atoms_held": [1, 3, 6, 8, 11, 14, 17, 20, 23, 26, 29, 31, 34, 36, 39, 42, 45, 48, 51, 53, 56, 59, 63, 66, 70, 73, 76, 79, 82, 85, 89, 92, 95, 98, 102, 105, 108, 111, 115, 118], "structure_before_relaxing_A": {"symbols": ["O", "O", "O", "O", "O", "O", "O", "O", "O", "O", "O", "O", "O", "O", "O", "O", "O", "O", "O", "O", "O", "O", "O", "O", "O", "O", "O", "O", "O", "O", "O", "O", "O", "Sn", "Sn", "Sn", "Sn", "Sn", "Sn", "Sn", "Sn", "Sn", "Sn", "Sn", "Sr", "Sr", "Sr", "Sr", "Sr", "Sr", "Sr", "Sr", "Sr", "Sr", "Sr", "O", "O", "O", "O", "O", "O", "O", "O", "O", "O", "O", "O", "O", "O", "O", "O", "O", "O", "O", "O", "O", "O", "O", "O", "O", "O", "O", "O", "O", "O", "O", "O", "O", "O", "O", "O", "O", "O", "O", "Ti", "Ti", "Ti", "Ti", "Ti", "Ti", "Ti", "Ti", "Ti", "Ti", "Ti", "Ti", "Ti", "Sr", "Sr", "Sr", "Sr", "Sr", "Sr", "Sr", "Sr", "Sr", "Sr", "Sr", "Sr", "Sr"], "cell": [[5.601, 0.0, 0.0], [0.0, 5.601, 0.0], [0.0, -0.046898, 47.980611]], "positions": [[1.086829, 1.6668, 47.946684], [1.086829, 1.696645, 8.265345], [1.086829, 1.679591, 16.564617], [3.887329, 1.069747, 8.333199], [3.887329, 1.052693, 16.632471], [1.713671, 4.4673, 47.946684], [1.713671, 4.497145, 8.265345], [1.713671, 4.480091, 16.564617], [4.514171, 3.870247, 8.333199], [4.514171, 3.853193, 16.632471], [0.055596, 5.596737, 2.074818], [0.055596, 5.579683, 10.37409], [0.055596, 5.562629, 18.673362], [2.744904, 2.796237, 2.074818], [2.744904, 2.779183, 10.37409], [2.744904, 2.762129, 18.673362], [1.713671, 1.078274, 4.183563], [1.713671, 1.06122, 12.482835], [1.713671, 1.044166, 20.782107], [4.514171, 1.705172, 4.115709], [4.514171, 1.688118, 12.414981], [4.514171, 1.671064, 20.714253], [1.086829, 3.878774, 4.183563], [1.086829, 3.86172, 12.482835], [1.086829, 3.844666, 20.782107], [3.887329, 4.505672, 4.115709], [3.887329, 4.488618, 12.414981], [3.887329, 4.471564, 20.714253], [5.545404, 5.58821, 6.224454], [5.545404, 5.571156, 14.523726], [2.856096, 2.78771, 6.224454], [2.856096, 2.770656, 14.523726], [2.856096, 2.753602, 22.822998], [-0.0, -0.0, 0.0], [-0.0, 5.583946, 8.299272], [-0.0, 5.566892, 16.598544], [2.8005, 2.783446, 8.299272], [2.8005, 2.766392, 16.598544], [-0.0, 5.592473, 4.149636], [-0.0, 5.575419, 12.448908], [-0.0, 5.558365, 20.74818], [2.8005, 2.791973, 4.149636], [2.8005, 2.774919, 12.448908], [2.8005, 2.757865, 20.74818], [2.789943, 5.596737, 2.074818], [2.789943, 5.579683, 10.37409], [2.789943, 5.562629, 18.673362], [0.010557, 2.796237, 2.074818], [0.010557, 2.779183, 10.37409], [0.010557, 2.762129, 18.673362], [2.811057, 5.58821, 6.224454], [2.811057, 5.571156, 14.523726], [5.590443, 2.78771, 6.224454], [5.590443, 2.770656, 14.523726], [5.590443, 2.753602, 22.822998], [1.400011, 1.353607, 24.66209], [1.400011, 1.353607, 32.402894], [1.400011, 1.353606, 40.143698], [4.200511, 1.353096, 24.854308], [4.200511, 1.353096, 32.595112], [4.200511, 1.353096, 40.335916], [4.200511, 1.399995, 0.096109], [1.400489, 4.154106, 24.66209], [1.400489, 4.154106, 32.402894], [1.400489, 4.154106, 40.143698], [4.200989, 4.153596, 24.854308], [4.200989, 4.153596, 32.595112], [4.200989, 4.153596, 40.335916], [4.200989, 4.200495, 0.096109], [0.139465, 5.554114, 26.6934], [0.139465, 5.554114, 34.434204], [0.139465, 5.554114, 42.175008], [2.661035, 2.753613, 26.6934], [2.661035, 2.753613, 34.434204], [2.661035, 2.753613, 42.175008], [1.400011, 1.353607, 28.72471], [1.400011, 1.353607, 36.465514], [1.400011, 1.353607, 44.206318], [4.200511, 1.353096, 28.532492], [4.200511, 1.353096, 36.273296], [4.200511, 1.353096, 44.0141], [1.400489, 4.154106, 28.72471], [1.400489, 4.154106, 36.465514], [1.400489, 4.154106, 44.206318], [4.200989, 4.153596, 28.532492], [4.200989, 4.153596, 36.273296], [4.200989, 4.153596, 44.0141], [5.461535, 5.55409, 22.822998], [5.461535, 5.55409, 30.563802], [5.461535, 5.55409, 38.304606], [5.461535, 5.55409, 46.04541], [2.939965, 2.75359, 30.563802], [2.939965, 2.75359, 38.304606], [2.939965, 2.75359, 46.04541], [-0.0, 5.554102, 24.758199], [-0.0, 5.554102, 32.499003], [-0.0, 5.554102, 40.239807], [2.8005, 2.753602, 24.758199], [2.8005, 2.753602, 32.499003], [2.8005, 2.753602, 40.239807], [2.8005, 2.8005, 0.0], [-0.0, 5.554102, 28.628601], [-0.0, 5.554102, 36.369405], [-0.0, 5.554102, 44.110209], [2.8005, 2.753602, 28.628601], [2.8005, 2.753602, 36.369405], [2.8005, 2.753602, 44.110209], [2.79853, 5.554066, 26.6934], [2.79853, 5.554066, 34.434204], [2.79853, 5.554067, 42.175008], [0.00197, 2.753566, 26.6934], [0.00197, 2.753566, 34.434204], [0.00197, 2.753566, 42.175008], [2.80247, 5.554136, 22.822998], [2.80247, 5.554136, 30.563802], [2.80247, 5.554136, 38.304606], [2.80247, 5.554136, 46.04541], [5.59903, 2.753636, 30.563802], [5.59903, 2.753636, 38.304606], [5.59903, 2.753636, 46.04541]]}, "structure_after_relaxing_A": {"symbols": ["O", "O", "O", "O", "O", "O", "O", "O", "O", "O", "O", "O", "O", "O", "O", "O", "O", "O", "O", "O", "O", "O", "O", "O", "O", "O", "O", "O", "O", "O", "O", "O", "O", "Sn", "Sn", "Sn", "Sn", "Sn", "Sn", "Sn", "Sn", "Sn", "Sn", "Sn", "Sr", "Sr", "Sr", "Sr", "Sr", "Sr", "Sr", "Sr", "Sr", "Sr", "Sr", "O", "O", "O", "O", "O", "O", "O", "O", "O", "O", "O", "O", "O", "O", "O", "O", "O", "O", "O", "O", "O", "O", "O", "O", "O", "O", "O", "O", "O", "O", "O", "O", "O", "O", "O", "O", "O", "O", "O", "Ti", "Ti", "Ti", "Ti", "Ti", "Ti", "Ti", "Ti", "Ti", "Ti", "Ti", "Ti", "Ti", "Sr", "Sr", "Sr", "Sr", "Sr", "Sr", "Sr", "Sr", "Sr", "Sr", "Sr", "Sr", "Sr"], "cell": [[5.601, 0.0, 0.0], [0.0, 5.601, 0.0], [0.0, -0.046898, 47.980611]], "positions": [[1.241276, 1.579466, 47.950261], [1.086829, 1.696645, 8.265345], [1.084746, 1.68293, 16.551151], [3.887329, 1.069747, 8.333199], [3.892079, 1.058904, 16.648195], [1.625974, 4.312156, 47.961243], [1.713671, 4.497145, 8.265345], [1.715646, 4.483454, 16.55104], [4.514171, 3.870247, 8.333199], [4.509316, 3.859381, 16.648063], [0.127664, 5.598665, 2.104007], [0.055596, 5.579683, 10.37409], [0.105965, 5.556339, 18.674578], [2.685749, 2.793108, 2.055477], [2.744904, 2.779183, 10.37409], [2.694225, 2.756164, 18.674565], [1.718088, 1.071844, 4.209675], [1.713671, 1.06122, 12.482835], [1.711135, 1.044918, 20.842093], [4.510024, 1.69772, 4.080519], [4.514171, 1.688118, 12.414981], [4.514898, 1.670111, 20.670643], [1.083393, 3.871047, 4.206393], [1.086829, 3.86172, 12.482835], [1.08891, 3.845414, 20.842354], [3.89175, 4.498104, 4.07873], [3.887329, 4.488618, 12.414981], [3.88613, 4.47063, 20.670892], [5.521982, 5.590567, 6.226659], [5.545404, 5.571156, 14.523726], [2.878993, 2.792605, 6.221069], [2.856096, 2.770656, 14.523726], [2.930267, 2.785204, 22.816286], [-0.001696, 0.005283, 0.07163], [0.0, 5.583946, 8.299272], [0.003251, 5.569361, 16.599854], [2.8005, 2.783446, 8.299272], [2.797132, 2.768891, 16.599854], [0.004141, 5.588255, 4.161937], [0.0, 5.575419, 12.448908], [-0.003517, 5.555133, 20.74662], [2.796693, 2.787696, 4.140392], [2.8005, 2.774919, 12.448908], [2.803537, 2.754638, 20.746626], [2.789567, 5.596183, 2.056148], [2.789943, 5.579683, 10.37409], [2.783577, 5.573927, 18.676948], [0.018673, 2.79289, 2.056086], [0.010557, 2.779183, 10.37409], [0.016649, 2.773423, 18.676914], [2.817464, 5.576869, 6.223399], [2.811057, 5.571156, 14.523726], [5.584164, 2.777022, 6.223023], [5.590443, 2.770656, 14.523726], [5.591164, 2.692696, 22.854311], [1.367136, 1.422998, 24.675013], [1.400011, 1.353607, 32.402894], [1.423305, 1.29008, 40.141526], [4.143112, 1.334485, 24.85229], [4.200511, 1.353096, 32.595112], [4.244152, 1.357304, 40.339353], [3.97361, 1.242262, 0.151853], [1.432648, 4.223419, 24.674886], [1.400489, 4.154106, 32.402894], [1.373979, 4.091901, 40.144264], [4.257679, 4.135041, 24.852011], [4.200989, 4.153596, 32.595112], [4.158185, 4.160561, 40.342153], [4.357157, 3.975398, 0.162885], [0.135165, 5.596177, 26.690779], [0.139465, 5.554114, 34.434204], [0.143094, 5.517175, 42.179253], [2.664611, 2.795874, 26.6908], [2.661035, 2.753613, 34.434204], [2.656034, 2.710213, 42.177851], [1.391501, 1.400969, 28.724528], [1.400011, 1.353607, 36.465514], [1.422672, 1.297236, 44.209473], [4.171309, 1.363274, 28.532907], [4.200511, 1.353096, 36.273296], [4.245477, 1.366387, 44.015417], [1.408392, 4.201419, 28.724654], [1.400489, 4.154106, 36.465514], [1.37879, 4.096686, 44.202613], [4.229601, 4.163842, 28.533075], [4.200989, 4.153596, 36.273296], [4.153315, 4.162596, 44.008386], [5.470721, 5.58609, 22.81627], [5.460651, 5.575866, 30.564138], [5.461535, 5.55409, 38.304606], [5.450713, 5.512957, 46.026472], [2.940483, 2.775233, 30.564047], [2.939965, 2.75359, 38.304606], [2.933049, 2.735632, 46.072149], [0.004935, 5.443236, 24.753009], [0.0, 5.554102, 32.499003], [0.002482, 5.654075, 40.236963], [2.794578, 2.642741, 24.753036], [2.8005, 2.753602, 32.499003], [2.796685, 2.853726, 40.25202], [2.807501, 2.808931, 0.081429], [0.001333, 5.445667, 28.625713], [0.0, 5.554102, 36.369405], [0.004936, 5.669396, 44.099129], [2.798418, 2.645172, 28.625673], [2.8005, 2.753602, 36.369405], [2.798827, 2.868863, 44.134011], [2.799002, 5.461153, 26.697886], [2.79853, 5.554066, 34.434204], [2.800288, 5.647422, 42.175163], [0.000649, 2.660806, 26.697939], [0.00197, 2.753566, 34.434204], [0.001791, 2.846986, 42.174156], [2.809587, 5.49323, 22.854255], [2.805087, 5.515279, 30.573223], [2.80247, 5.554136, 38.304606], [2.804133, 5.62465, 46.034281], [5.596088, 2.714783, 30.573208], [5.59903, 2.753636, 38.304606], [5.595667, 2.815622, 46.031282]]}}, "run_times": ["r²SCAN relaxation of a strained layer in the DFT code, 4 runs (20 atoms): 28 to 61 s each on 16 vCPUs (AMD EPYC).", "r²SCAN bands and permittivity of a strained layer in the DFT code, 2 runs (20 atoms): 60 to 84 s each on 16 vCPUs (AMD EPYC).", "r²SCAN, HSE06, dielectric-dependent hybrid and spin–orbit levels of a strained layer in the DFT code, 2 runs (20 atoms): 120 to 150 s each on 16 vCPUs (AMD EPYC, Intel Xeon).", "r²SCAN relaxation of the superlattice (120 atoms): 543 s on 16 vCPUs (AMD EPYC)."]}